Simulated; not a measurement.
{"formula": "Ti2Ni9Ru", "space_group": "P4/mmm", "property": "magnetic ground state among collinear orders", "method": {"name": "r²SCAN", "program": "dft", "known_error": "On metals of V to Ni other than oxides and halides in our tests, it told rightly whether a magnet has a net moment or is an antiferromagnet in 82 of 96, made strong magnets' net moments 14% too large on average, and gave moments to 13 of 22 that have no magnetic order. Its competing phases and elements may have used any of our builds. Put on one zero, their energies agreed within 0.13 meV per atom in nine of ten, but about one magnetic run in fifty ended in another state."}, "notes": ["The moments are spins alone, and a site's is that within a sphere whose radius is about 0.4 of its atom's shortest bond.", "A label such as Ni1 counts that element's sites, in the structure's order.", "Plain r²SCAN's moments in the antiferromagnetic metals that we tested were about right where the measured ones are large, but 1 to 2 μB too high where those are about 2 μB or less. Plain r²SCAN also gives moments, small or large, to many metals that have no magnetic order."], "caution": "Some of these results are doubtful; see the notes after them.", "structure": {"cell": {"a": 3.577, "c": 10.762}, "sites": [["Ti", "2g", 0, 0, 0.3334], ["Ni", "1c", 0.5, 0.5, 0], ["Ni", "2e", 0, 0.5, 0.5], ["Ni", "2h", 0.5, 0.5, 0.3349], ["Ni", "4i", 0, 0.5, 0.1681], ["Ru", "1a", 0, 0, 0]], "relaxed_in": "r²SCAN", "starting_structure": "a calculated one from the Alexandria database"}, "values": {"magnetic_order": "antiferromagnetic", "kind_of_order_is_decided_in_this_method": false, "net_moment_μB_per_formula_unit": 0.0, "site_moments_μB": {"Ti": [0.04, -0.04], "Ni1": [0.68, -0.68], "Ni3": [0.04, -0.04], "Ni4": [0.49, -0.49], "Ru": [1.8, -1.8]}, "list_of_orders": [{"order": "the ground state's order (spins opposed in none of the Ru–Ru pairs at 3.58 Å and all of the Ni1–Ni1 pairs at 10.76 Å)", "energy_meV_per_magnetic_atom": -2.8}, {"order": "parallel spins", "energy_meV_per_magnetic_atom": 0}, {"order": "spins opposed in half of the Ru–Ru pairs at 3.58 Å (no moment on Ni)", "energy_meV_per_magnetic_atom": 121}]}, "ground_state": {"method": "r²SCAN", "program": "dft", "energy_above_hull_meV_per_atom": 75}, "notes_on_the_results": {"notes": ["By their coarse meshes of k-points, the list's energies can be several meV off.", "The magnetic order is undecided, since the lowest states are too close to rank with confidence. One of them has a net moment of 4.2 μB per formula unit, and the values are for another. Spins are parallel out to 10.73 Å, and opposed in all of the Ni1–Ni1 pairs at 10.76 Å and in all of the Ru–Ru pairs at 10.76 Å. That leaves out the Ni atoms with smaller moments. The spins form alternating (001) layers, 10.8 Å apart.", "This is the lowest state found from 11 collinear starts. The list's distances and energies, per magnetic atom, are from rougher runs with fewer k-points, on the structure relaxed from parallel spins. With the full k-points, and relaxed only where that promised a gain, this state lies 1.7 meV per magnetic atom below parallel spins. Relaxing this order promised next to no gain, so its structure is the one to which the parallel start relaxed. The list leaves out further states, from +144 up. The atoms that count as magnetic here are 1/9 of the Ni and all of the Ru.", "The ground state leaves out spin–orbit coupling, which is strong on Ru, and can change or remove the moments, and with them the order and any gap."]}}